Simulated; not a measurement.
{"material": "amorphous SiO₂/largely crystalline HfO₂ with an oxide layer of 75% Ra and 25% Y", "family": "dipole layers between amorphous silica and largely crystalline hafnia", "design": {"dopant": "Ra", "codopant": "Y", "share": 25}, "added_cations_1e14_per_cm2": {"Ra": 5.44, "Y": 1.81}, "method": "Learned potentials made this structure. NEP89 quenched the two films, and PET-MAD relaxed them, and then, with every mass set to 25 u, melted the middle of the stack at 5000 K, held it at 3200 K for 4.5 ps, cooled it to 1400 K in 9 ps and then to 100 K, and relaxed it. r²SCAN at 500 eV (PAW, Γ point, dipole correction) then relaxed it for up to 12 steps, towards 0.12 eV/Å. Atoms tagged 0 stayed where the potentials put them, and those tagged 2 moved as one body. The undoped stacks' and crystalline oxides' values were calculated beforehand in the DFT code, with the same PAW files. A threshold shift is the vacuum step of a blank, which is the same stack with a layer of HfO₂, less this stack's.", "check_against_measurements": "This method missed its check: for six elements, differences between mean shifts were 0.32 V off, where 0.25 was allowed and predicting no change gives 0.44. That supports a large change's direction, and not its size. The other quantities are unchecked. No measured shift was compared for Ra. Measured with Y alone, in other stacks: −0.14 V for 0.1 nm of its oxide, and −0.22 V for 0.7 nm (Zheng et al., IEEE Transactions on Electron Devices, 2022).", "limits": "There is no silicon channel, gate metal or fixed charge, and the layer was put at the interface by hand. The potentials have no explicit long-range electrostatics. PET-MAD's energies favour large dipoles more than r²SCAN's do, so it probably exaggerates differences between layers. The slab's free faces can set its gap. The melt's height is fixed by an assumed volume for each oxide, which the added thickness mostly repeats.", "note": "This is one small glass. Its step scatters from glass to glass by 0.6 to 1.2 V, depending on the layer, so only the mean of many is a prediction. A state's shares are as the DFT code divides it among the atoms, and another division would give other shares.", "zero_of_the_shifts": "The blank only adds HfO₂ to HfO₂, which should shift nothing, yet its vacuum step lies 0.26 ± 0.05 V from that of the stack with no layer, for an unknown cause. So the zero of these shifts is unsure by about that much, and those from the blank were mostly more negative than the measured ones.", "threshold_shift_of_all_cells_V": {"mean": -0.952, "standard_error": 0.089, "cells": 128, "mean_from_the_stack_with_no_layer": -0.687}, "r2SCAN": {"vacuum_step_hafnia_less_silica_eV": -0.065, "slab_gap_eV": 3.468, "highest_filled_state_shares": {"O": 0.95, "Si": 0.02, "Hf": 0.0, "Ra": 0.02, "Y": 0.01}, "lowest_empty_state_shares": {"O": 0.6, "Si": 0.38, "Hf": 0.0, "Ra": 0.02, "Y": 0.0}, "threshold_shift_V": -0.901, "largest_force_left_eV_per_angstrom": 0.066, "dopants": {"Ra": {"effective_coordination_number": 6.03, "oxygen_bond_angstrom": 2.806, "share_of_its_oxygens_on_Si": 0.57, "share_of_its_oxygens_on_Hf": 0.5}, "Y": {"effective_coordination_number": 5.61, "oxygen_bond_angstrom": 2.265, "share_of_its_oxygens_on_Si": 0.92, "share_of_its_oxygens_on_Hf": 0.08}}, "Si_O_Si_bridges": 41, "oxygens_on_one_Si": 14, "O_O_bonds": 0}, "HSE06_on_that_structure": {"vacuum_step_hafnia_less_silica_eV": -0.18, "slab_gap_eV": 4.441}, "structure_from_the_learned_potentials": {"cell_angstrom": [10.5, 10.5, 30.0], "elements": "O Si Si Si O O O Si O O O O O O O Si O O Si Si O O Si O O Si O O Si O Si O Si O Si O O O Si O O O O O Si Si O O O Si O O O O Si O O Si O O O O O Si O Si O Si Si Si O O O O Hf O O O Hf Hf O Hf O Hf Hf O O Hf O O O O Hf O O O O Hf Hf O O O Hf O O Hf O O O O Hf O Hf Hf O O Hf Hf Hf O O O O O O O O O Hf O O Hf Hf Hf Hf O O O O Hf O O O O Ra Ra Ra Ra O O O O Ra O Y Y O Ra O O O", "tags": "00010101100101010011101101110001011110000001000010010101011110101100010112121211111222221212111212222222112122211212121121221211112122121122211111111111111111111", "positions_angstrom": [[7.743, 0.365, 5.706], [9.655, 6.299, 8.324], [7.18, 1.645, 6.581], [9.358, 7.08, 11.407], [1.966, 5.513, 5.908], [2.399, 3.358, 9.777], [10.245, 7.582, 7.539], [2.677, 9.608, 10.402], [2.655, 0.729, 10.695], [6.762, 8.245, 5.511], [7.498, 1.3, 8.159], [1.518, 8.89, 11.273], [8.402, 5.485, 7.674], [9.319, 2.728, 13.186], [0.429, 5.288, 8.246], [0.402, 2.34, 12.849], [3.124, 0.401, 6.932], [3.268, 7.054, 7.67], [7.691, 6.424, 15.859], [4.375, 7.306, 11.195], [0.376, 6.484, 11.687], [9.973, 4.476, 5.954], [6.737, 6.068, 12.859], [0.527, 2.337, 11.183], [5.882, 6.712, 7.499], [1.52, 7.536, 12.196], [6.959, 6.657, 14.382], [7.211, 10.113, 10.276], [1.796, 0.036, 7.802], [5.55, 1.588, 6.381], [4.544, 6.226, 8.257], [4.079, 8.847, 10.732], [3.195, 3.532, 8.349], [9.168, 6.7, 9.798], [2.866, 3.994, 13.754], [3.656, 2.766, 14.588], [2.954, 5.322, 14.682], [1.057, 1.199, 8.696], [6.973, 10.341, 8.708], [4.412, 6.795, 5.372], [4.245, 4.676, 7.874], [9.366, 8.758, 5.52], [4.045, 2.17, 8.457], [6.842, 7.26, 16.949], [7.913, 9.271, 6.1], [8.308, 4.665, 6.277], [7.144, 5.593, 5.473], [2.264, 9.379, 8.848], [5.649, 7.128, 12.183], [2.872, 6.86, 6.092], [5.365, 10.351, 8.35], [4.64, 6.414, 9.855], [7.734, 9.245, 7.749], [6.748, 2.079, 11.117], [6.051, 6.814, 5.887], [1.218, 8.05, 13.689], [7.751, 3.126, 6.251], [6.818, 0.516, 11.613], [6.801, 2.287, 14.341], [7.801, 4.855, 16.208], [5.47, 0.309, 12.422], [1.903, 3.441, 7.337], [9.241, 8.525, 11.995], [0.908, 4.65, 6.814], [3.025, 6.895, 12.038], [8.191, 1.659, 13.912], [0.64, 10.018, 6.831], [0.274, 8.526, 6.34], [4.538, 0.976, 7.499], [1.691, 1.913, 10.079], [1.712, 7.989, 5.702], [3.516, 3.9, 12.314], [8.939, 3.885, 20.768], [2.301, 5.64, 22.807], [10.172, 2.128, 20.371], [10.274, 2.145, 22.6], [6.213, 9.084, 18.903], [2.302, 9.14, 22.81], [5.301, 2.119, 20.467], [4.994, 5.463, 20.511], [6.253, 2.522, 18.719], [9.963, 5.695, 20.526], [8.763, 7.471, 20.643], [3.768, 9.139, 24.207], [6.432, 0.396, 23.105], [7.547, 2.147, 22.808], [5.019, 5.645, 22.623], [6.432, 7.394, 23.106], [1.342, 2.014, 19.078], [5.062, 0.393, 24.58], [2.498, 3.779, 17.349], [7.878, 3.896, 24.624], [9.884, 9.211, 20.463], [6.34, 3.913, 20.973], [0.952, 3.882, 20.949], [7.544, 9.146, 22.81], [0.254, 9.641, 15.816], [3.767, 2.139, 24.207], [9.024, 2.144, 24.188], [10.317, 7.395, 24.555], [7.876, 0.397, 24.623], [10.273, 5.644, 22.6], [3.766, 5.639, 24.205], [5.019, 9.145, 22.624], [0.897, 7.338, 20.901], [2.258, 0.103, 19.234], [2.619, 7.389, 24.624], [8.856, 8.68, 18.372], [2.62, 3.889, 24.623], [5.063, 7.391, 24.58], [1.188, 0.39, 23.088], [9.166, 2.711, 18.52], [1.998, 7.304, 19.178], [1.188, 3.889, 23.085], [3.399, 5.903, 19.381], [2.619, 0.389, 24.628], [7.711, 3.967, 19.196], [9.024, 5.643, 24.188], [2.207, 3.967, 19.255], [3.891, 3.611, 20.298], [10.318, 3.891, 24.556], [0.824, 5.532, 18.992], [10.315, 0.394, 24.556], [5.063, 3.893, 24.581], [5.915, 7.355, 20.841], [5.02, 2.146, 22.624], [6.292, 0.416, 21.026], [6.199, 5.51, 18.937], [5.097, 9.327, 20.467], [8.731, 5.695, 18.825], [2.302, 2.138, 22.81], [7.319, 7.368, 18.987], [1.187, 7.39, 23.086], [9.023, 9.144, 24.188], [10.35, 8.296, 17.052], [7.546, 5.645, 22.808], [3.26, 8.732, 19.84], [9.238, 7.069, 15.843], [7.878, 7.394, 24.622], [6.432, 3.895, 23.106], [10.273, 9.144, 22.6], [3.978, 0.67, 20.058], [0.932, 0.287, 20.956], [9.009, 0.453, 20.137], [5.043, 4.142, 16.381], [0.016, 4.701, 16.34], [8.486, 3.7, 10.551], [1.683, 1.498, 15.999], [1.583, 7.271, 17.158], [0.766, 9.089, 18.9], [1.229, 3.513, 13.648], [0.798, 0.892, 13.374], [7.762, 0.576, 17.546], [8.196, 6.115, 12.056], [5.203, 2.588, 12.762], [9.996, 9.682, 13.692], [8.125, 0.485, 12.688], [3.344, 7.903, 15.148], [8.96, 0.866, 15.072], [2.797, 10.379, 17.406], [6.309, 4.557, 12.75]]}, "structure_after_r2SCAN": {"cell_angstrom": [10.5, 10.5, 30.0], "elements": "O Si Si Si O O O Si O O O O O O O Si O O Si Si O O Si O O Si O O Si O Si O Si O Si O O O Si O O O O O Si Si O O O Si O O O O Si O O Si O O O O O Si O Si O Si Si Si O O O O Hf O O O Hf Hf O Hf O Hf Hf O O Hf O O O O Hf O O O O Hf Hf O O O Hf O O Hf O O O O Hf O Hf Hf O O Hf Hf Hf O O O O O O O O O Hf O O Hf Hf Hf Hf O O O O Hf O O O O Ra Ra Ra Ra O O O O Ra O Y Y O Ra O O O", "tags": "00010101100101010011101101110001011110000001000010010101011110101100010112121211111222221212111212222222112122211212121121221211112122121122211111111111111111111", "positions_angstrom": [[7.743, 0.365, 5.706], [9.655, 6.299, 8.324], [7.18, 1.645, 6.581], [9.421, 6.978, 11.429], [1.966, 5.513, 5.908], [2.392, 3.34, 9.759], [10.245, 7.582, 7.539], [2.706, 9.576, 10.404], [2.697, 0.712, 10.672], [6.762, 8.245, 5.511], [7.498, 1.3, 8.159], [1.576, 8.853, 11.294], [8.402, 5.485, 7.674], [9.236, 2.55, 13.033], [0.429, 5.288, 8.246], [0.302, 2.102, 12.765], [3.124, 0.401, 6.932], [3.268, 7.054, 7.67], [7.772, 5.729, 15.591], [4.404, 7.269, 11.199], [0.458, 6.475, 11.735], [9.973, 4.476, 5.954], [6.752, 5.832, 12.627], [0.501, 2.25, 11.125], [5.882, 6.712, 7.499], [1.58, 7.544, 12.279], [6.852, 6.088, 14.238], [7.225, 9.918, 10.223], [1.796, 0.036, 7.802], [5.55, 1.588, 6.381], [4.544, 6.226, 8.257], [4.104, 8.783, 10.66], [3.195, 3.532, 8.349], [9.224, 6.673, 9.808], [2.838, 3.626, 13.683], [3.698, 2.339, 14.272], [2.942, 4.843, 14.723], [1.057, 1.199, 8.696], [6.973, 10.341, 8.708], [4.412, 6.795, 5.372], [4.245, 4.676, 7.874], [9.366, 8.758, 5.52], [4.045, 2.17, 8.457], [6.888, 6.345, 16.796], [7.913, 9.271, 6.1], [8.308, 4.665, 6.277], [7.144, 5.593, 5.473], [2.264, 9.379, 8.848], [5.74, 7.044, 12.094], [2.872, 6.86, 6.092], [5.365, 10.351, 8.35], [4.607, 6.362, 9.851], [7.734, 9.245, 7.749], [6.735, 1.848, 10.92], [6.051, 6.814, 5.887], [1.285, 8.045, 13.772], [7.751, 3.126, 6.251], [6.782, 0.335, 11.529], [6.675, 2.21, 14.038], [7.995, 4.164, 15.766], [5.391, 0.16, 12.26], [1.903, 3.441, 7.337], [9.197, 8.41, 12.011], [0.908, 4.65, 6.814], [3.106, 6.909, 12.137], [8.09, 1.542, 13.795], [0.64, 10.018, 6.831], [0.274, 8.526, 6.34], [4.538, 0.976, 7.499], [1.705, 1.888, 10.076], [1.712, 7.989, 5.702], [3.392, 3.764, 12.202], [9.054, 2.914, 20.624], [2.418, 4.644, 22.585], [10.298, 1.142, 20.15], [10.391, 1.148, 22.378], [6.314, 8.106, 18.711], [2.419, 8.144, 22.588], [5.391, 1.132, 20.229], [5.081, 4.476, 20.284], [6.358, 1.565, 18.52], [10.077, 4.712, 20.308], [8.868, 6.472, 20.471], [3.884, 8.143, 23.985], [6.549, -0.6, 22.884], [7.664, 1.151, 22.586], [5.136, 4.649, 22.401], [6.549, 6.398, 22.884], [1.467, 1.04, 18.847], [5.179, -0.603, 24.358], [2.682, 2.837, 17.151], [7.995, 2.9, 24.402], [9.991, 8.225, 20.26], [6.445, 2.923, 20.774], [1.07, 2.898, 20.736], [7.661, 8.149, 22.589], [-0.193, 9.275, 15.938], [3.884, 1.142, 23.986], [9.141, 1.148, 23.966], [10.433, 6.398, 24.333], [7.993, -0.599, 24.401], [10.39, 4.647, 22.378], [3.883, 4.643, 23.983], [5.136, 8.148, 22.402], [1.008, 6.365, 20.677], [2.354, -0.861, 18.949], [2.736, 6.392, 24.402], [8.979, 7.673, 18.219], [2.736, 2.893, 24.401], [5.18, 6.394, 24.359], [1.304, -0.607, 22.866], [9.266, 1.719, 18.405], [2.059, 6.342, 18.913], [1.304, 2.893, 22.864], [3.48, 4.952, 19.19], [2.736, -0.607, 24.406], [7.827, 2.969, 19.057], [9.141, 4.647, 23.966], [2.327, 3.004, 19.026], [3.997, 2.636, 20.09], [10.435, 2.895, 24.334], [0.932, 4.555, 18.765], [10.432, -0.602, 24.334], [5.18, 2.897, 24.36], [6.019, 6.365, 20.63], [5.137, 1.15, 22.403], [6.369, -0.567, 20.816], [6.29, 4.514, 18.728], [5.174, 8.349, 20.238], [8.816, 4.695, 18.639], [2.419, 1.142, 22.588], [7.416, 6.387, 18.805], [1.304, 6.394, 22.864], [9.14, 8.147, 23.966], [10.402, 7.603, 16.817], [7.663, 4.648, 22.587], [3.362, 7.757, 19.542], [9.246, 6.496, 15.559], [7.994, 6.398, 24.4], [6.549, 2.899, 22.884], [10.389, 8.148, 22.378], [4.107, -0.314, 19.732], [1.069, -0.695, 20.744], [9.123, -0.535, 19.99], [5.258, 3.444, 16.194], [0.149, 4.051, 16.131], [8.401, 3.609, 10.489], [1.969, 0.757, 15.674], [1.588, 6.461, 16.918], [0.857, 8.162, 18.706], [1.202, 3.149, 13.633], [0.63, 0.617, 13.218], [7.874, -0.387, 17.407], [8.296, 5.951, 12.03], [5.117, 2.44, 12.43], [9.821, 9.508, 13.759], [8.026, 0.303, 12.637], [3.565, 7.284, 15.196], [8.804, 0.76, 14.991], [2.852, 9.367, 17.104], [6.3, 4.402, 12.118]]}, "run_times": ["melt and quench of 2 cells with the learned potential PET-MAD, 64 runs (161 atoms): 4,298 to 8,013 s each on 4 vCPUs (AMD EPYC).", "r²SCAN relaxation, 128 runs (161 atoms): 317 to 2,439 s each on 16 vCPUs (AMD EPYC, Intel Xeon).", "HSE06 single point, 4 runs (161 atoms): 705 to 939 s each on 16 vCPUs (AMD EPYC, Intel Xeon)."]}